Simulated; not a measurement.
{"formula": "Ce3Ru2Au2Si4", "space_group": "Immm", "property": "magnetic ground state among collinear orders", "method": {"name": "r²SCAN", "program": "dft", "known_error": "On compounds of Ce, Yb and the actinides in our tests, it told rightly whether a magnet has a net moment or is an antiferromagnet in 29 of 41, and gave moments to 30 of 43 that have no magnetic order. Its competing phases and elements may have used any of our builds. Put on one zero, their energies agreed within 0.13 meV per atom in nine of ten, but about one magnetic run in fifty ended in another state."}, "notes": ["The moments are spins alone, and a site's is that within a sphere whose radius is about 0.4 of its atom's shortest bond.", "A label such as Ce1 counts that element's sites, in the structure's order.", "The values with spin–orbit coupling rest on a further run, with no atom moved and the spins started along c. All the others leave it out. A small change in Ce's spin doesn't show that the coupling matters little.", "r²SCAN leaves the 4f electron of trivalent Ce at the Fermi level, which can make an insulator a metal. A partly filled 4f shell has several states in r²SCAN, and a calculation can end in one that is up to 0.1 eV per atom above the lowest.", "r²SCAN can give a metal moments that are too large, or that the real one lacks, and can choose the wrong order.", "The moment on Ce is the spin alone, without the orbital moment, which opposes the spin and is usually larger."], "caution": "Some of these results are doubtful; see the notes after them.", "values": {"magnetic_order": "antiferromagnetic", "kind_of_order_is_decided_in_this_method": false, "net_moment_μB_per_formula_unit": 0.0, "site_moments_μB": {"Ce1": [0.95, -0.95], "Ce2": [0.89, -0.89]}, "with_spin_orbit": {"sizes_of_spin_moments_μB": {"Ce": 0.89}}, "without_it_on_the_same_k_points": {"sizes_of_spin_moments_μB": {"Ce": 0.92}}, "list_of_orders": [{"order": "spins opposed in none of the Ce1–Ce1 pairs at 4.23 Å, none at 4.26 Å and half of the Ce1–Ce2 pairs at 4.28 Å", "energy_meV_per_magnetic_atom": -34}, {"order": "the ground state's order (spins opposed in all of the Ce1–Ce1 pairs at 4.23 Å, none at 4.26 Å and none of the Ce1–Ce2 pairs at 4.28 Å)", "energy_meV_per_magnetic_atom": -4.3}, {"order": "spins opposed in all of the Ce1–Ce1 pairs at 4.23 Å, none at 4.26 Å and all of the Ce1–Ce2 pairs at 4.28 Å", "energy_meV_per_magnetic_atom": -4.0}, {"order": "parallel spins", "energy_meV_per_magnetic_atom": 0}]}, "structure": {"cell": {"a": 4.236, "b": 4.268, "c": 24.302}, "sites": [["Ce", "2a", 0, 0, 0], ["Ce", "4j", 0.5, 0, 0.3473], ["Ru", "4i", 0, 0, 0.2494], ["Au", "4j", 0.5, 0, 0.1006], ["Si", "4i", 0, 0, 0.4511], ["Si", "4j", 0.5, 0, 0.2046]], "relaxed_in": "r²SCAN", "starting_structure": "a calculated one from the Open Quantum Materials Database"}, "ground_state": {"method": "r²SCAN", "program": "dft", "energy_above_hull_meV_per_atom": 0}, "notes_on_the_results": {"notes": ["By their coarse meshes of k-points, the list's energies can be several meV off.", "The magnetic order is undecided, since the lowest states are too close to rank with confidence. One of them has a net moment of 3.0 μB per formula unit, and the values are for another. Spins are opposed in all of the Ce1–Ce1 pairs at 4.24 Å and in all of the Ce2–Ce2 pairs at 4.24 Å.", "This is the lowest state found from 13 collinear starts. The list's distances and energies, per Ce, are from rougher runs with fewer k-points, on the structure relaxed from parallel spins. With the two compared states relaxed and with the full k-points, this state lies 3.9 meV per Ce below parallel spins. The order that is lowest in the list ends 28 meV per Ce above this one. The list leaves out further states, from −3.5 up.", "The list's differences are far larger than the final runs', so its states probably have other fillings of the orbitals, and those differences aren't couplings of the spins.", "Spin–orbit coupling takes the ground state's density of states at the Fermi level from 0.57 to 0.41 per eV per atom. So large a change may come from a sharp peak, and is then unreliable."]}}